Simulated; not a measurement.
{"formula": "C4H8CoO7", "space_group": "P-1", "property": "refractive index and optical absorption", "method": {"name": "r²SCAN+U+rVV10 by independent particles, moved to HSE06's gap, without excitons, local fields, phonons or spin–orbit coupling", "program": "dft", "known_error": "We have no test on magnets, and in our tests on 54 other crystals with direct gaps over 1.2 eV, it missed the refractive index measured below the gap by 3% on average."}, "notes": ["In a magnet one shift for all transitions is crude, and those within an ion's own shell, which colour many such crystals, are missing. Local fields would lower the index and the absorption most for light polarised perpendicular to its layers. In our tests on four layered semiconductors, that index less the one within the layers was 0.2 to 0.6 too high, so a large birefringence may be half the real one, and a small one many times too small or of the wrong sign.", "The onsets share the error of HSE06's gap. In our tests on 44 magnetic insulators of 3d metals, HSE06 missed the measured gap, mostly an edge of absorption, by 0.7 eV on average, and was usually too wide.", "Coordinates of k are in the reciprocal axes of the conventional cell.", "The remaining notes are on the crystal's structure and ground state.", "In our tests on oxides, the gap in r²SCAN with a U missed measured ones by 0.5 eV on average, and was about as often too wide as too narrow.", "r²SCAN+U+rVV10 can choose the wrong magnetic order, or give one to a crystal that really has none."], "caution": "The crystal's structure or ground state is in some doubt; see the notes after the results.", "values": {"refractive_index_at_long_wavelengths": 1.66, "electronic_permittivity": 2.74, "refractive_index_at_589_nm": 1.69, "refractive_index_at_589_nm_by_polarisation": {"at 23° from a": 1.55, "at 16° from b": 1.67, "at 41° from c": 1.84}, "birefringence_at_long_wavelengths": 0.252, "birefringence_at_589_nm": 0.296, "abbe_number": 24, "onset_of_direct_absorption_at_1_per_μm_eV": 3.64, "onset_above_band_gap_eV": 0.05, "onset_of_direct_absorption_at_10_per_μm_eV": 4.7, "direct_absorption_at_589_nm_per_μm": 0, "efficiency_of_an_ideal_solar_cell_0.5_μm_thick_by_direct_absorption_percent": 0.6}, "structure": {"cell": {"a": 6.704, "b": 7.544, "c": 7.995, "alpha": 102.55, "beta": 111.5, "gamma": 91.69}, "sites": [["Co", "1a", 0, 0, 0], ["Co", "1e", 0.5, 0.5, 0], ["H", "2i", 0.0164, 0.4145, 0.2456], ["H", "2i", 0.2763, 0.8305, 0.828], ["H", "2i", 0.2579, 0.2238, 0.33], ["H", "2i", 0.2816, 0.7769, 0.5027], ["H", "2i", 0.3122, 0.0413, 0.8519], ["H", "2i", 0.2952, 0.2592, 0.1572], ["H", "2i", 0.3654, 0.7919, 0.1674], ["H", "2i", 0.41, 0.2599, 0.7103], ["C", "2i", 0.013, 0.3381, 0.8559], ["C", "2i", 0.0808, 0.5574, 0.2855], ["C", "2i", 0.2242, 0.6318, 0.4565], ["C", "2i", 0.2995, 0.5203, 0.595], ["O", "2i", 0.0989, 0.8004, 0.1461], ["O", "2i", 0.2011, 0.3952, 0.9767], ["O", "2i", 0.2116, 0.9434, 0.8491], ["O", "2i", 0.2593, 0.1621, 0.2082], ["O", "2i", 0.2897, 0.3496, 0.5402], ["O", "2i", 0.3686, 0.6056, 0.7652], ["O", "2i", 0.4926, 0.2359, 0.8339]], "relaxed_in": "r²SCAN+U+rVV10 (U = 2.3 eV on Co)", "starting_structure": "a measured one from the Crystallography Open Database"}, "ground_state": {"method": "r²SCAN+U+rVV10", "program": "dft", "energy_above_hull_meV_per_atom": 110, "magnetic_order": "ferromagnetic", "kind_of_order_is_decided_in_this_method": false}, "notes_on_the_results": {"notes": ["Every transition is moved up by 0.89 eV, which makes the least direct gap 3.63 eV, as in HSE06. The band gap in HSE06 is 3.59 eV, and without phonons nothing is absorbed between the two.", "The transition across r²SCAN+U+rVV10's least direct gap, at a point near k = (−0.42, 0.27, 0.46), is weak: its Kane energy 2|p|²/m is 0.04 eV, as a mean over polarisations. No transition at that point up to 3.0 eV higher has a mean Kane energy of 1 eV.", "Some polarisation reaches 1 per μm at 3.63 eV, and at 4.37 eV all of them do, a spread of 0.74 eV. The first polarisation lies at 13° from b and the last at 35° from b, 45° apart.", "Up to 11 eV, the mean ε₂, smoothed, has 5 peaks, of which the lowest in energy and the most prominent are 0.69 at 4.0 eV, 1.8 at 5.0 eV, 1.8 at 5.3 eV and 1.6 at 9.4 eV.", "The remaining notes are on the crystal's structure and ground state.", "The magnetic order is undecided, since the lowest states are too close to rank with confidence."]}, "run_times": {"this_property": ["HSE06 single point with band energies (40 atoms, 3×3×3 k-mesh, bands at 8 k-points, spin-polarised): 1.7 min on 16 vCPUs (AMD EPYC).", "r²SCAN+U+rVV10 single point with independent-particle optics, 2 runs (40 atoms, 120 k-points, spin-polarised): 2.9 min (1 k-point for the optics, 65 empty bands) and 38 min (102 empty bands) on 16 vCPUs (AMD EPYC).", "Together these used 11 vCPU-hours."]}}